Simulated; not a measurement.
{"formula": "K6Co2O5", "space_group": "P4_2/mnm", "property": "refractive index and optical absorption", "method": {"name": "r²SCAN+U by independent particles, moved to HSE06's gap, without excitons, local fields, phonons or spin–orbit coupling", "program": "dft", "known_error": "We have no test on magnets, and in our tests on 54 other crystals with direct gaps over 1.2 eV, it missed the refractive index measured below the gap by 3% on average."}, "notes": ["In a magnet one shift for all transitions is crude, and those within an ion's own shell, which colour many such crystals, are missing.", "The onsets share the error of HSE06's gap. In our tests on 44 magnetic insulators of 3d metals, HSE06 missed the measured gap, mostly an edge of absorption, by 0.7 eV on average, and was usually too wide.", "The remaining notes are on the crystal's structure and ground state.", "In our tests on oxides, the gap in r²SCAN with a U missed measured ones by 0.5 eV on average, and was about as often too wide as too narrow.", "r²SCAN+U can choose the wrong magnetic order, or give one to a crystal that really has none."], "structure": {"cell": {"a": 6.545, "c": 11.919}, "sites": [["K", "4d", 0, 0.5, 0.25], ["K", "4e", 0, 0, 0.2182], ["K", "4f", 0.3204, 0.3204, 0], ["Co", "4g", 0.2076, 0.7924, 0], ["O", "2a", 0, 0, 0], ["O", "8j", 0.2094, 0.2094, 0.3617]], "relaxed_in": "r²SCAN+U (U = 2.3 eV on Co)", "starting_structure": "a measured one from the Crystallography Open Database"}, "values": {"refractive_index_at_long_wavelengths": 1.74, "electronic_permittivity": 3.04, "refractive_index_at_589_nm": 1.8, "refractive_index_at_589_nm_by_polarisation": {"across c": 1.8, "along c": 1.79}, "birefringence_at_long_wavelengths": 0.001, "birefringence_at_589_nm": 0.011, "abbe_number": 16, "onset_of_direct_absorption_at_1_per_μm_eV": 3.31, "onset_above_band_gap_eV": 0.48, "onset_of_direct_absorption_at_10_per_μm_eV": 4.17, "direct_absorption_at_589_nm_per_μm": 0, "efficiency_of_an_ideal_solar_cell_0.5_μm_thick_by_direct_absorption_percent": 2.3}, "ground_state": {"method": "r²SCAN+U", "program": "dft", "energy_above_hull_meV_per_atom": 0, "magnetic_order": "antiferromagnetic"}, "notes_on_the_results": {"notes": ["Every transition is moved up by 0.81 eV, which makes the least direct gap 2.84 eV, as in HSE06. That is also its band gap, to within 0.02 eV.", "The transition across r²SCAN+U's least direct gap, at Γ, is weak: its Kane energy 2|p|²/m is 0.01 eV, as a mean over polarisations (0.02 across c and 0.00 along c). That is summed over the 2 transitions within about 0.03 eV of the lowest. The first transition at that point whose mean Kane energy is 1 eV or more lies 2.18 eV higher.", "Direct absorption that is under 1 per μm, but can still matter in a thick piece, begins at the least direct gap of 2.84 eV.", "Some polarisation reaches 1 per μm at 3.20 eV, and at 3.36 eV all of them do, a spread of 0.15 eV. By axis, it is first reached at 3.21 eV across c and 3.36 eV along c.", "Up to 10 eV, the mean ε₂, smoothed, has 6 peaks, of which the lowest in energy and the most prominent are 2.1 at 4.3 eV, 2.8 at 5.9 eV, 2.6 at 7.3 eV and 2.1 at 9.3 eV.", "Sunlight (AM1.5G) offers 2.9 mA/cm² above the band gap of 2.83 eV, of which a film 500 nm thick on a mirror, with no reflection at its front, absorbs 1.0. With only the radiative loss of a perfect absorber with that gap, a film's efficiency would be 2.3%."]}, "run_times": {"this_property": ["HSE06 single point with band energies (26 atoms, 18 k-points, bands at 6 k-points, spin-polarised): 68 s on 16 vCPUs (AMD EPYC).", "r²SCAN+U single point with independent-particle optics, 2 runs (26 atoms, 72 k-points, spin-polarised): 2.6 min (1 k-point for the optics, 62 empty bands) and 25 min (119 empty bands) on 16 vCPUs (AMD EPYC).", "Together these used 7.8 vCPU-hours."]}}